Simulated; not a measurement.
{"series": "CCHC(C)O*, on the clean faces of conductors", "what_changes": "the face", "about": "These values are gathered from the members' own records, and the series may have further members that aren't given here. A pair of members is compared in the methods that have both. The methods disagree on it if two put it in opposite orders, each by more than any stated margin, and it's otherwise too close to tell if one is within that margin. Signs are counted likewise. A percentage is null where the mean size is within the margin. Agreement between methods doesn't show that they're right.", "quantities": [{"quantity": "the energy of 4 CH4(g) + H2O(g) → CCHC(C)O* + 8.5 H2(g), in eV", "methods_and_checks": ["Plane-wave PAW DFT. rev-vdW-DF2 made the structures and vibrations, from starts that learned potentials proposed, and r²SCAN+rVV10, optB88-vdW and RPBE are single points on those structures. optB88-vdW is close kin to rev-vdW-DF2, so their agreement shows little, and RPBE has no dispersion, so it binds large fragments too weakly. A star marks what is adsorbed. Each fragment is alone in its cell on a clean face, where a film that grows is crowded and rough. Energies are electronic, with no zero-point energy unless they say so. Against 9 binding energies of H, O and small molecules on Ru, Rh and Ir, derived from measurements, the mean absolute error was 0.33 eV (29% of the mean size) in rev-vdW-DF2, 0.49 (43%) in r²SCAN+rVV10, 0.33 (29%) in optB88-vdW and 0.29 (25%) in RPBE. In rev-vdW-DF2, all of them were too strong. RPBE's error is mostly that of NH₃ and two alkanes, which it binds too weakly or not at all. In rev-vdW-DF2, 7 differences between them of over 0.2 eV (0.61 on average) were 25% off, and 100% had the right sign. So rev-vdW-DF2 missed our pass mark (0.2 eV and 25%, with differences under 50% off and 85% right in sign). Trends between faces are barely tested. No measured case had a halogen, a precursor or a large ligand, or was on Mo or a compound."], "members": [{"member": "Mo(110)", "rev-vdW-DF2": 3.6, "r²SCAN+rVV10": 4.08, "optB88-vdW": 3.63, "RPBE": 5.15}, {"member": "Mo(321)", "rev-vdW-DF2": 2.81, "r²SCAN+rVV10": 3.29, "optB88-vdW": 2.92, "RPBE": 4.62}, {"member": "Ru(10-11)", "rev-vdW-DF2": 3.9, "r²SCAN+rVV10": 4.42, "optB88-vdW": 4.06, "RPBE": 5.39}, {"member": "Ru(10-15)", "rev-vdW-DF2": 3.8, "r²SCAN+rVV10": 4.25, "optB88-vdW": 3.98, "RPBE": 5.57}], "agreement": {"margin": 0.05, "all methods but RPBE": {"on_each_member's_sign": {"agree": 4, "disagree": 0}, "on_each_pair's_order": {"agree": 6, "disagree": 0}}, "all methods": {"on_each_member's_sign": {"agree": 4, "disagree": 0}, "on_each_pair's_order": {"agree": 5, "disagree": 1}}, "r²SCAN+rVV10 against rev-vdW-DF2": {"on_each_member's_sign": {"agree": 4, "disagree": 0}, "on_each_pair's_order": {"agree": 6, "disagree": 0}, "mean_difference": 0.483, "mean_absolute_difference_as_percent_of_the_mean_size": 13.7, "mean_absolute_difference_in_changes_between_members_as_percent_of_their_mean_size": 6.1}, "optB88-vdW against rev-vdW-DF2": {"on_each_member's_sign": {"agree": 4, "disagree": 0}, "on_each_pair's_order": {"agree": 6, "disagree": 0}, "mean_difference": 0.12, "mean_absolute_difference_as_percent_of_the_mean_size": 3.4, "mean_absolute_difference_in_changes_between_members_as_percent_of_their_mean_size": 14.4}, "RPBE against rev-vdW-DF2": {"on_each_member's_sign": {"agree": 4, "disagree": 0}, "on_each_pair's_order": {"agree": 5, "disagree": 1}, "mean_difference": 1.66, "mean_absolute_difference_as_percent_of_the_mean_size": 46.9, "mean_absolute_difference_in_changes_between_members_as_percent_of_their_mean_size": 34.0}}}]}